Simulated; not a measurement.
{"formula": "Tl2YScS4", "space_group": "P2/m", "property": "effective masses", "method": {"name": "r²SCAN+rVV10 without spin–orbit coupling or phonons, as the bare bands' conductivity masses, averaged over each edge's carriers at 300 K", "program": "The DFT code and BoltzTraP2 26.3.1", "known_error": "In our tests against HSE06 with spin–orbit coupling, r²SCAN's mean masses were 8% off for the electrons of 12 semiconductors and 13% off for the holes of nine, which were mostly too light."}, "notes": ["A carrier's mass is the harmonic mean over directions.", "The distance to the next band is the least at one k-point, among the states within 0.1 eV of the edge.", "Spin–orbit coupling on its heavy atoms can change the masses markedly.", "Coordinates of k are in the reciprocal axes of the conventional cell.", "The remaining notes are on the crystal's structure and ground state.", "Without spin–orbit coupling, a narrow gap in r²SCAN+rVV10 of a compound of Sb, Te, Hg or Tl can be too wide as well as too narrow.", "With spin–orbit coupling a gap in r²SCAN+rVV10 is usually too narrow, so it needn't be nearer the real one than the gap without."], "values": {"electron_mass_mₑ": 0.76, "electron_masses_by_direction_mₑ": {"at 2° from the normal to the ab plane": 0.61, "along b": 0.78, "at 2° from a": 0.96}, "electron_density_of_states_mass_mₑ": 0.78, "effective_density_of_conduction_states_at_300_K_per_cm3": 1.7e+19, "conduction_bottom_at": "zone-boundary point k = (0.5, 0.5, −0.5)", "distance_to_the_next_conduction_band_eV": 0.13, "hole_mass_mₑ": 0.36, "hole_masses_by_direction_mₑ": {"normal to the ab plane": 0.18, "along b": 0.66, "along a": 0.67}, "hole_density_of_states_mass_mₑ": 0.42, "effective_density_of_valence_states_at_300_K_per_cm3": 6.9e+18, "valence_top_at": "zone-boundary point k = (0, 0, 0.5)", "distance_to_the_next_valence_band_eV": 0.94}, "structure": {"cell": {"a": 6.728, "b": 3.885, "c": 7.773, "beta": 106.73}, "sites": [["Tl", "1a", 0, 0, 0], ["Tl", "1e", 0.5, 0.5, 0], ["Y", "1f", 0, 0.5, 0.5], ["Sc", "1g", 0.5, 0, 0.5], ["S", "2m", 0.2446, 0, 0.6976], ["S", "2n", 0.2806, 0.5, 0.3074]], "relaxed_in": "r²SCAN+rVV10", "starting_structure": "a calculated one from the Alexandria database"}, "ground_state": {"method": "r²SCAN+rVV10", "program": "dft", "energy_above_hull_meV_per_atom": 13, "magnetic_order": "none"}, "run_times": {"this_property": ["r²SCAN+rVV10 single point with band energies (8 atoms, 50 k-points, bands at 80 k-points): 16 s on 4 vCPUs (Intel Xeon).", "r²SCAN+rVV10 single point with band energies, 4 runs (8 atoms, 50 k-points): from 5 s (bands at 255 k-points) to 10 s (bands at 320 k-points) on 16 vCPUs, summing to 30 s.", "BoltzTraP2, band interpolation and Boltzmann transport (8 atoms, 4 bands, 580 irreducible k-points): 6 s on 4 vCPUs (Intel Xeon).", "Together these used 9.5 vCPU-minutes."]}}